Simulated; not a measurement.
{"material": "amorphous Al₃₄Ti₁₃Te₅₃ oxide", "nominal_atomic_percent": {"Al": 12.01, "O": 64.66, "Te": 18.73, "Ti": 4.59}, "how_its_cells_were_made": "The learned potential PET-MAD-S 1.6 cooled 6 melts of about 100 atoms (starting temperature 2800 to 3300 K) at 62 to 73 K/ps, with its pressure corrected to DFT's, to 45% of their starting temperature, and then to 300 K in a few ps. VASP, in r²SCAN+rVV10 without spin, then relaxed each glass's atoms and volume at 0 K. Springs kept the hot anions from pairing. So fast a quench leaves more disorder than a real glass has, and the composition may really crystallise or unmix.", "cell": "Number 2 of 6. One cell's values scatter about the glass's.", "atoms_in_the_cell": {"Al": 12, "O": 64, "Te": 19, "Ti": 4}, "structure": {"method": "A learned potential's quench, last relaxed in r²SCAN+rVV10 by our DFT code.", "cubic_cell_side_angstrom": 11.194, "positions_angstrom": {"Al": [[10.82, 7.65, 6.53], [4.95, 7.08, 4.99], [2.17, 11.17, 2.56], [6.45, 2.56, 3.08], [9.73, 10.37, 4.97], [4.66, 8.31, 9.76], [7.13, 5.73, 2.91], [6.18, 6.07, 10.71], [2.1, 0.82, 10.41], [3.98, 1.83, 1.19], [8.5, 3.12, 4.58], [1.55, 10.5, 6.27]], "O": [[3.28, 7.55, 4.71], [8.08, 0.19, 7.71], [8.52, 6.69, 3.51], [7.54, 4.03, 3.22], [3.14, 8.17, 8.73], [4.19, 2.13, 5.63], [1.92, 2.57, 10.05], [9.72, 5.26, 10.89], [4.71, 3.99, 8.38], [2.43, 3.98, 6.71], [5.57, 8.71, 5.42], [0.64, 4.9, 9.31], [9.57, 6.55, 7.38], [3.49, 10.31, 6.6], [5.8, 0.02, 6.46], [2.34, 5.25, 0.02], [3.06, 3.25, 1.75], [3.91, 9.41, 11.04], [2.04, 10.39, 4.44], [5.6, 1.31, 8.48], [8.81, 4.55, 5.58], [5.03, 6.52, 9.24], [9.75, 0.0, 3.24], [9.1, 1.92, 5.94], [7.43, 5.75, 1.08], [4.97, 3.52, 3.53], [3.19, 0.12, 9.22], [10.29, 8.97, 4.0], [11.03, 1.83, 8.12], [10.04, 2.85, 3.69], [8.02, 10.52, 5.35], [3.55, 1.13, 3.18], [9.73, 9.12, 6.51], [1.83, 1.21, 6.41], [6.9, 4.39, 10.15], [7.99, 1.72, 2.15], [1.08, 8.68, 5.87], [3.37, 7.31, 1.37], [4.93, 6.04, 6.43], [10.19, 2.59, 10.57], [5.73, 6.46, 3.58], [7.22, 3.07, 7.39], [5.65, 1.59, 1.78], [5.8, 7.79, 11.15], [7.67, 6.75, 9.67], [4.55, 2.33, 10.74], [8.62, 9.43, 9.09], [11.03, 6.59, 5.03], [9.28, 4.38, 8.49], [9.15, 0.14, 0.32], [0.45, 0.2, 10.43], [2.7, 0.64, 0.86], [3.26, 9.65, 2.58], [5.0, 5.11, 0.59], [1.07, 10.09, 7.97], [11.02, 0.1, 5.8], [7.03, 2.03, 4.7], [0.78, 9.99, 1.92], [10.89, 7.32, 2.14], [5.53, 9.54, 8.81], [0.58, 7.3, 8.08], [10.24, 7.58, 10.12], [7.27, 1.89, 10.59], [0.98, 1.31, 3.06]], "Te": [[0.89, 3.88, 10.88], [4.59, 8.75, 1.45], [3.87, 5.65, 7.95], [10.04, 0.9, 9.74], [7.29, 0.61, 0.79], [11.05, 1.99, 6.28], [10.29, 9.29, 2.16], [8.01, 4.95, 7.24], [10.27, 6.05, 3.44], [10.44, 1.57, 2.38], [3.46, 5.31, 1.57], [1.81, 8.48, 4.06], [1.38, 8.7, 9.15], [8.49, 8.21, 10.48], [8.33, 4.17, 0.26], [4.76, 10.37, 5.13], [7.92, 9.57, 7.1], [3.29, 2.84, 3.94], [3.18, 2.39, 7.24]], "Ti": [[5.76, 2.74, 9.58], [7.3, 1.43, 6.54], [10.31, 5.96, 9.04], [4.62, 10.94, 8.22]]}}, "density": {"method": "The volume that VASP's r²SCAN+rVV10 gave after the learned potential's quench.", "known_error": "It was 4% from the measured density (root mean square) in 45 oxide glasses and dense films.", "g_per_cm3": 4.69}, "thermal_conductivity": {"method": "Calculated by the harmonic theory of Allen and Feldman, in r²SCAN+rVV10 without spin, by our plane-wave PAW DFT code. That relaxed the cell's atoms again at its volume, to 0.003 eV/Å, and found its force constants by perturbation theory, at 500 eV and Γ. They were interpolated to 4×4×4 wavevectors, with the long-ranged forces of the Born charges. A mode's diffusivity sums its couplings to the others by the heat flux, and we gave that sum's delta function a Gaussian's standard deviation of 1.2 meV, which is four spacings of the lower half of the modes. The modes have Bose–Einstein statistics, and the structure is frozen at every temperature. Anharmonicity, the long free paths of sound waves, any electrons' heat and a film's interfaces are left out.", "known_error": "It usually reads low, and it failed its check on films. For about 55 bulk oxide glasses at room temperature, it gave a median 0.8 of the measured value, and 0.65 to 1.1 for eight in ten. About a quarter of those were measured as diffusivities, which we multiplied by our own heat capacities. For 19 oxide and nitride films the median was 0.8 too, but that range was 0.5 to 1.6, and it predicted the changes between one laboratory's films no better than assuming none. In–Zn and In–Ga–Zn oxides read 0.45 to 0.75, and no oxide of Hf or Zr could be checked. Other temperatures are nearly unchecked, and the cold values can be much lower still, as Si₃N₄'s was at 100 K.", "cautions": ["Some of these results are doubtful; see the notes after them."], "at_300_k_w_per_m_k": 0.636, "along_x_y_and_z_at_300_k_w_per_m_k": [0.65, 0.613, 0.646], "by_temperature_w_per_m_k": {"100 K": 0.326, "150 K": 0.443, "200 K": 0.528, "250 K": 0.591, "300 K": 0.636, "400 K": 0.695, "500 K": 0.729, "600 K": 0.75}, "notes_on_the_results": {"cautions": ["In this cell, some interpolated modes away from Γ are imaginary, and are left out."]}}, "dielectric_response": {"method": "Perturbation theory in r²SCAN+rVV10 by our DFT code, on a shifted 2×2×2 mesh, with the ions' part from the harmonic modes at Γ. One soft mode can dominate that part in a cell.", "known_error": "These weren't themselves checked against measurements. In 356 oxide cells both constants were a median 2% above those of a method in VASP, whose static constant erred by about 25% against measured oxides. That one was 1.6 to 1.8 times too high for five of nine films with much La or Zr, and only 0.4 to 0.6 of the four highest measured constants, those of Nb₂O₅, SrTa₂O₆, LaLuO₃ and a bismuth borate.", "electronic_dielectric_constant": 3.88, "static_dielectric_constant": 16.7, "mean_born_charges_e": {"Al": 3.18, "O": -2.03, "Te": 3.86, "Ti": 4.59}}, "run_times": ["r²SCAN+rVV10 relaxation, perturbation theory with a field and Allen–Feldman sums in our DFT code (99 atoms): 559 s on 16 vCPUs (AMD EPYC)."]}